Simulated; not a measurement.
{"formula": "Pt3Cu2Au", "space_group": "P-3m1", "property": "optical response and colour of a metal", "method": {"name": "r²SCAN", "program": "dft", "known_error": "In our tests on 21 metals, its reflectance near 633 nm missed the measured one by 4 percentage points in the median, but by 19 to 28 in copper, TiN and AuAl₂, and in an earlier test by 38 in VN."}, "notes": ["The spectrum is that of independent particles, without local fields or spin–orbit coupling. The free electrons' damping isn't calculated, but taken as 0.1 eV. The transitions between bands are smeared by 0.1 eV, and their lifetimes, which would smooth peaks and dips, are left out.", "A reflectance is a flat surface's at normal incidence, and the colour is that of its mirror reflection in daylight. They and ε are means over polarisations. The film is free-standing and has that mean ε, and the sunlight is AM1.5G. The sphere is far smaller than the wavelength, and a value for a range is a mean over photon energy.", "r²SCAN puts the filled d bands of Cu too high, so any transitions from them begin too low, in a true metal by some tenths of an eV.", "The lowest plasmon is taken as the first energy at which ε₁ rises through zero with an ε₂ under 2, or under 5 if that zero is sharp."], "structure": {"cell": {"a": 2.757, "c": 13.261}, "sites": [["Pt", "1a", 0, 0, 0], ["Pt", "2d", "1/3", "2/3", 0.3149], ["Cu", "2d", "1/3", "2/3", 0.8418], ["Au", "1b", 0, 0, 0.5]], "relaxed_in": "r²SCAN", "starting_structure": "a calculated one from the Open Quantum Materials Database"}, "values": {"unscreened_plasma_energy_of_free_electrons_eV": 6.93, "least_unscreened_plasma_energy_over_polarisations_eV": 5.31, "polarisation_of_plasmon_and_onset": "across c", "lowest_plasmon_eV": null, "interband_onset_eV": null, "reflectance_percent": {"450 nm": 60, "550 nm": 65, "633 nm": 69, "650 nm": 69}, "permittivity_at_633_nm": {"ε1": -13, "ε2": 18}, "interband_ε2": {"0.5 eV": 58, "0.75 eV": 49, "1 eV": 36, "1.25 eV": 26, "1.5 eV": 22, "2 eV": 17, "3 eV": 10, "5 eV": 5.0}, "plasmonic_quality_−ε1/ε2_at_633_nm": 0.7, "colour_CIELAB": {"L*": 85, "a*": 0, "b*": 5, "C*": 5}, "sunlight_absorbed_by_an_opaque_piece_percent": 28, "daylight_through_a_10_nm_film_percent": 25, "width_of_hyperbolic_range_eV": 0.0, "absorption_of_a_small_sphere_in_water_um2_per_um3": {"400 to 700 nm": 18, "700 to 1350 nm": 3.6}, "mean_interband_ε2_from_800_to_2500_nm": 37}, "ground_state": {"method": "r²SCAN", "program": "dft", "energy_above_hull_meV_per_atom": 24, "magnetic_order": "none"}, "notes_on_the_results": {"notes": ["The free electrons' plasma energy is 6.93 eV (7.6 across c and 5.3 along c). The plasmon is given for light polarised across c, where the crystal conducts best. That polarisation's ε₁ first rises through zero at 5.42 eV, but with an ε₂ of 4.8 that is too damped to count as a plasmon. With such a loss a zero counts only if its width is under a fifth of its energy, and this one's width is more than that energy. That polarisation has no plasmon up to 24 eV.", "For light polarised across c, the ε₂ of the transitions between bands is already over 1 at 0.3 eV, the lowest energy that is looked at, so no onset is given.", "At 633 nm, depending on the polarisation, it reflects 70% across c and 65% along c, a contrast of 5 points.", "The absorption of a small sphere of it in water has no strong, clear peak between 0.5 and 5 eV, but rises to 84 μm² per μm³ by 5 eV. The sphere's plasmon needs ε₁ near −3.5 and a small ε₂.", "From 5.24 eV to 5.42 eV, ε₁ is negative for one polarisation and positive for another. But to count as hyperbolic it has to be larger in size than ε₂ in both, and no such range is 0.05 eV wide. Within that stretch it comes nearest at 5.31 eV, where ε is −0.21 + 4.7i across c and 0.21 + 4.7i along c."]}, "run_times": {"this_property": ["r²SCAN single point with independent-particle optics (6 atoms, 882 k-points, 103 bands, k·p interpolation between the k-points): 2.0 min on 4 vCPUs (AMD EPYC)."]}}